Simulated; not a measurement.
{"formula": "NaLi3GeO4", "space_group": "I4_1/a", "property": "Bader charges", "method": {"name": "r²SCAN, with Bader's analysis of the density", "program": "our DFT code", "known_error": "In our tests on over 100 crystals, our DFT code's and VASP's mean charges of an element differed by 0.01 e in the median, and by about 0.3 e at most, in perchlorates, where our DFT code's match a calculation with all the electrons."}, "notes": ["A Bader charge is not an oxidation state: in a salt it's usually smaller, and in an alloy it also counts how the atoms share the space.", "Our own script averages the atoms' charges, and gives any maximum of the density on a bond between two like atoms of a non-metal or metalloid to those atoms.", "The remaining notes are on the crystal's structure and ground state.", "The gap in r²SCAN is typically 20 to 30% too narrow, by our tests."], "structure": {"origin_choice": 2, "cell": {"a": 11.02, "c": 12.715}, "sites": [["Na", "16f", 0.227, 0.011, 0.408], ["Li", "16f", 0.0089, 0.1053, 0.3186], ["Li", "16f", 0.0219, 0.0933, 0.0563], ["Li", "16f", 0.0285, 0.0873, 0.5635], ["Ge", "16f", 0.0333, 0.0743, 0.8072], ["O", "16f", 0.0529, 0.4022, 0.9215], ["O", "16f", 0.0608, 0.421, 0.6955], ["O", "16f", 0.082, 0.4218, 0.1842], ["O", "16f", 0.0861, 0.4147, 0.4483]], "relaxed_in": "r²SCAN", "starting_structure": "a measured one from the Crystallography Open Database"}, "values": {"mean_charges_e": {"Na": 0.88, "Li": 0.89, "Ge": 2.37, "O": -1.48}, "mean_basin_volumes_Å3": {"Na": 8.9, "Li": 3.0, "Ge": 8.0, "O": 17.6}}, "ground_state": {"method": "r²SCAN", "program": "our DFT code", "energy_above_hull_meV_per_atom": 0, "magnetic_order": "none"}, "run_times": {"this_property": ["Our DFT code, r²SCAN single point with Bader charges (72 atoms, 4×4×4 k-mesh): 33 s on 16 vCPUs (AMD EPYC)."]}}